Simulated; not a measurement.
{"formula": "TlAlSiO4", "space_group": "Pnma", "property": "point defect", "of": {"defect": "N on O's site", "site": ["O", "8d", 0.2146, 0.5075, 0.9932]}, "method": {"name": "r²SCAN supercell at one k-point, searched from several starting structures in PBEsol, corrected for its size, and set against HSE06's band edges", "program": "VASP 6.6.1, with our DFT code for the band edges and the permittivity, and pydefect 0.10.1 for the correction", "known_error": "Twenty-four acceptors' levels were 0.26 eV from measured ones on average, and mostly too deep; formation energies were 0.5 eV off for Schottky and Frenkel pairs, nearly all in halides, and a like calculation of neutral oxygen vacancies was 0.8 eV off."}, "notes": ["The band edges are HSE06's, by our DFT code, 4.8 eV apart. Aligned by the mean electrostatic potential, HSE06's valence-band top lies 0.66 eV below r²SCAN's, and its conduction-band bottom 0.21 eV above r²SCAN's, whose gap is 3.95 eV with the supercell's settings. These values leave out spin–orbit coupling, which narrows the ground state's gap by 0.22 eV. Unless it is said below, a deep level stays put while those edges move, so its depth changes by that edge's shift.", "Only the nearest neighbours are listed, so longer bonds may be left out.", "The remaining notes are on the crystal's structure and ground state.", "The gap in r²SCAN is typically 20 to 30% too narrow, by our tests.", "With spin–orbit coupling a gap in r²SCAN is usually too narrow, so it needn't be nearer the real one than the gap without."], "caution": "Some of these results are doubtful; see the notes after them.", "values": {"stable_charges": null, "transition_levels": null, "formation_energy_with_fermi_level_at_valence_band_top_eV": null, "formation_energy_with_fermi_level_in_mid_gap_eV": null}, "structure": {"cell": {"a": 8.198, "b": 5.408, "c": 9.51}, "sites": [["Tl", "4c", 0.009, 0.25, 0.1834], ["Al", "4c", 0.3079, 0.25, 0.9124], ["Si", "4c", 0.2087, 0.25, 0.5731], ["O", "4c", 0.0148, 0.25, 0.562], ["O", "4c", 0.269, 0.25, 0.734], ["O", "8d", 0.2146, 0.5075, 0.9932]], "relaxed_in": "r²SCAN", "starting_structure": "a measured one from the Crystallography Open Database"}, "ground_state": {"method": "r²SCAN", "program": "our DFT code", "energy_above_hull_meV_per_atom": 0, "magnetic_order": "none"}, "notes_on_the_results": {"notes": ["Charges from +3 to −1 were calculated, in a supercell of 56 atoms whose images lie 9.8 Å apart. There, at one mean-value k-point, away from Γ, VASP relaxed 16 defect structures with PBEsol, and then, with r²SCAN, the best at each charge that the defect held. A relaxation stops, often at its first step in the second functional, once it is predicted to gain under 4 meV more in the first or 8 meV in the second, and that gain is counted. One that runs out of steps may have up to 50 meV left. The size correction (after Kumagai and Oba) uses a static permittivity of 10 to 23 by axis. Of three sites it is on the one that is lowest at a charge of −1, by 0.13 and 0.24 eV in PBEsol. Its other charges were started only there, and on another site its levels may differ. Of the four sites that O has, only three were calculated.", "The defect's levels aren't settled, since at a charge of +3 the whole cell rearranged. Started from the same rearrangement, the perfect supercell gains nothing that matters in PBEsol, so the rearrangement is the defect's own, and reaches too far for this cell.", "The study goes on without counting those runs of the defect, so none of the numbers below is settled. That leaves no calculated state at a charge of +3, though one there may be stable. It may lie far lower, so any formation energy below may be far too high, and any charge beyond those that were calculated is a guess. As the Fermi level rises through the gap, the defect's charge goes from +2 to +1, then 0, then −1. (+2/+1) lies 0.46 eV above the valence-band top and 4.37 eV below the conduction-band bottom. (+1/0) lies 1.10 eV above the valence-band top and 3.72 eV below the conduction-band bottom. (0/−1) lies 2.39 eV above the valence-band top and 2.44 eV below the conduction-band bottom. A missing state could only deepen the acceptor level.", "At a charge of −1, it has 1 Si at 1.68 Å and 1 Al at 1.80 Å, where O had 1 Si at 1.64 Å and 1 Al at 1.76 Å. At a charge of 0, with one unpaired electron and 71% of the atoms' spin on one N, it has 1 Si at 1.75 Å and 1 Al at 1.88 Å, where O had 1 Si at 1.64 Å and 1 Al at 1.76 Å. At a charge of +1, it has 1 Si at 1.77 Å, 1 Al at 1.90 Å and 1 Tl at 2.14 Å, where O had 1 Si at 1.64 Å and 1 Al at 1.76 Å, and lies 0.3 Å off the site, and one Tl atom has moved 0.9 Å off its site. At a charge of +2, with one unpaired electron and 70% of the atoms' spin on one N and one Tl, it has 1 Si at 1.83 Å, 1 Al at 1.96 Å and 2 Tl at 2.24 to 2.55 Å, where O had 1 Si at 1.64 Å and 1 Al at 1.76 Å, and lies 0.3 Å off the site, and one Tl atom has moved 1.0 Å off its site.", "Formation energy, not settled: 2.98 eV with the Fermi level in mid-gap (1.45 eV at the valence-band top and 0.57 eV at the conduction-band bottom), under the conditions of growth that favour the defect most, with chemical potentials, counted from the elements at 0 K, of −1.03 eV for N and −3.12 eV for O, in equilibrium with N₂ gas at 1000 K and 1 bar, elemental Tl, solid Al₂O₃ from the Materials Project and solid TlAlSi₃O₈ from the Materials Project.", "At a charge of 0 the defect can capture an electron from the conduction-band bottom, which frees 2.44 eV. Its luminescence isn't settled, since its levels aren't, so these numbers are only for information. The atoms then move, by 6.1 amu^½ Å in mass-weighted distance, and give 1.00 eV to phonons, so the emission peaks at 1.44 eV. Of that relaxation, 0.45 eV is the correction for the cell's size, mostly for the ions' polarisation beyond it. The motion and its forces are only those within the cell. By the forces that set off that motion, the phonons' mean energy is 68 meV, and so the Huang–Rhys factor is 15. That makes the band 0.61 eV wide at half its height in the cold, and 0.66 eV at 300 K. The two states' parabolas cross 0.52 eV up, which is the classical barrier to capture without light. Any error in HSE06's gap passes into these energies.", "At a charge of +3 at least one starting structure didn't settle, or rearranged the whole cell, and is left out.", "These further numbers aren't settled. A state at a charge of +3 isn't counted, since the whole cell rearranged. If it is counted, then by r²SCAN's own states, at +3, +2, +1, 0 and −1, the uncounted state at a charge of +3 misses being stable by 0.15 eV.", "The remaining notes are on the crystal's structure and ground state.", "The crystal's relaxation began in space group P2_1/c with 28 atoms in the primitive cell, and ended within 0.03 Å of the higher symmetry of space group Pnma.", "Learned potentials relaxed some other structures of this formula and put them higher, and DFT didn't calculate them, so one may still be lower."]}, "run_times": {"this_property": ["Our DFT code, r²SCAN single point (28 atoms, 24 k-points): 19 s on 4 vCPUs (Intel Xeon).", "Our DFT code, r²SCAN single point (28 atoms, 90 k-points): 19 s on 16 vCPUs (Intel Xeon).", "Our DFT code, HSE06 single point (28 atoms, 18 k-points): 2.0 min on 16 vCPUs (Intel Xeon).", "Our DFT code, r²SCAN single point with band energies (28 atoms, 54 k-points, bands at 4 k-points): 13 s on 16 vCPUs (Intel Xeon).", "Our DFT code, r²SCAN DFPT Γ-point phonons, permittivity and Born charges with their ground state (28 atoms, 24 k-points, further k-points of its own for the field's response): 62 s on 16 vCPUs (AMD EPYC).", "pydefect, finite-size charge corrections, 19 runs: 2 to 5 s each on 4 vCPUs, summing to 55 s.", "Its runs, timed or not, include those on the perfect crystal, and any on an element, but not those behind its hull of competing phases."]}}